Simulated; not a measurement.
{"formula": "Tl3TbTm2Se6", "space_group": "C2/m", "property": "Bader charges", "method": {"name": "r²SCAN+rVV10, with Bader's analysis of the density", "program": "our DFT code", "known_error": "In our tests on ten compounds of lanthanides with 4f in the core, our DFT code's charge on the lanthanide was 0.03 to 0.08 e higher than VASP's, and no other element's differed by more."}, "notes": ["A Bader charge is not an oxidation state: in a salt it's usually smaller, and in an alloy it also counts how the atoms share the space.", "Our own script averages the atoms' charges, and gives any maximum of the density on a bond between two like atoms of a non-metal or metalloid to those atoms.", "The values leave out spin–orbit coupling.", "The remaining notes are on the crystal's structure and ground state.", "Tb and Tm are calculated as trivalent, with their 4f electrons held in the core, so those moments and levels are left out. Their PAW files are pslibrary's, regenerated with an added f projector that was set by agreement with VASP.", "Tm's empty 4f level may really lie below the conduction band, and narrow the gap.", "The gap in r²SCAN+rVV10 is typically 20 to 30% too narrow, by our tests.", "With spin–orbit coupling a gap in r²SCAN+rVV10 is usually too narrow, so it needn't be nearer the real one than the gap without.", "The ground state's values with spin–orbit coupling are our DFT code's without it, plus the changes that VASP finds in r²SCAN, since our DFT code can't add it with our PAW files that hold 4f electrons in the core."], "caution": "The crystal's structure or ground state is in some doubt; see the notes after the results.", "structure": {"cell": {"a": 7.099, "b": 12.296, "c": 8.054, "beta": 107.09}, "sites": [["Tl", "2a", 0, 0, 0], ["Tl", "4g", 0, 0.3347, 0], ["Tb", "2d", 0, 0.5, 0.5], ["Tm", "4h", 0, 0.1668, 0.5], ["Se", "4i", 0.2298, 0, 0.7032], ["Se", "8j", 0.2373, 0.331, 0.7045]], "relaxed_in": "r²SCAN+rVV10", "starting_structure": "a calculated one from the Alexandria database"}, "values": {"mean_charges_e": {"Tl": 0.58, "Tb": 1.87, "Tm": 1.89, "Se": -1.23}, "mean_basin_volumes_Å3": {"Tl": 30.2, "Tb": 16.9, "Tm": 15.2, "Se": 33.0}}, "ground_state": {"method": "r²SCAN+rVV10", "program": "our DFT code", "energy_above_hull_meV_per_atom": 0, "magnetic_order_without_4f_moments": "none"}, "notes_on_the_results": {"notes": ["The remaining notes are on the crystal's structure and ground state.", "The ground state's band edges weren't searched for again with spin–orbit coupling, so its gap with that may be too wide."]}, "run_times": {"this_property": ["Our DFT code, r²SCAN+rVV10 single point with Bader charges (12 atoms, 108 k-points): 8 s on 16 vCPUs (AMD EPYC)."]}}